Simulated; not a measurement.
{"formula": "BaSi7P10", "space_group": "P1", "property": "point defect", "of": {"defect": "As on Si's site", "site": ["Si", "1a", 0.4145, 0.2986, 0.7394]}, "method": {"name": "r²SCAN supercell at one k-point, searched from several starting structures in PBEsol, corrected for its size, and set against HSE06's band edges", "program": "VASP 6.6.1, with our DFT code for the band edges and the permittivity, and pydefect 0.10.1 for the correction", "known_error": "Twenty donors' levels were 0.15 eV from measured ones on average, but the seven deeper than 0.1 eV were 0.4 off and the worst 1.4; formation energies were 0.5 eV off for Schottky and Frenkel pairs, nearly all in halides, and a like calculation of neutral oxygen vacancies was 0.8 eV off."}, "notes": ["Only the nearest neighbours are listed, so longer bonds may be left out."], "caution": "Some of these results are doubtful; see the notes after them.", "values": {"host_band_gap_eV": 1.38, "stable_charges": [1, 0], "transition_levels": [{"charges": "+1/0", "above_valence_band_eV": 1.13, "below_conduction_band_eV": 0.25}], "formation_energy_with_fermi_level_at_valence_band_top_eV": {"+1": 0.23, "0": 1.35}, "formation_energy_with_fermi_level_in_mid_gap_eV": 0.92, "growth_for_these_energies": {"favours_the_defect": "most", "chemical_potentials_from_elements_at_0_K_eV": {"As": 0.0, "Si": -0.41}, "in_equilibrium_with": ["elemental As", "solid BaP₁₀ from the Materials Project"]}, "unpaired_electrons": {"+1": 0, "0": 1}}, "structure": {"cell": {"a": 6.218, "b": 8.157, "c": 8.203, "alpha": 106.8, "beta": 98.75, "gamma": 105.32}, "sites": [["Ba", "1a", -0.002, 0.0011, 0.0004], ["Si", "1a", 0.0407, 0.825, 0.4482], ["Si", "1a", 0.2354, 0.586, 0.0878], ["Si", "1a", 0.4145, 0.2986, 0.7394], ["Si", "1a", 0.4861, 0.6427, 0.5236], ["Si", "1a", 0.5692, 0.0114, 0.3634], ["Si", "1a", 0.6651, 0.3833, 0.1722], ["Si", "1a", 0.9463, 0.4645, 0.6196], ["P", "1a", 0.1008, 0.3566, 0.8182], ["P", "1a", 0.2087, 0.7265, 0.6459], ["P", "1a", 0.2784, 0.092, 0.4575], ["P", "1a", 0.3527, 0.4327, 0.2535], ["P", "1a", 0.4493, 0.8453, 0.0837], ["P", "1a", 0.5436, 0.1678, 0.9136], ["P", "1a", 0.6659, 0.554, 0.7262], ["P", "1a", 0.7554, 0.9069, 0.5576], ["P", "1a", 0.8352, 0.255, 0.3486], ["P", "1a", 0.9178, 0.6393, 0.1659]], "relaxed_in": "r²SCAN", "starting_structure": "a calculated one from the Open Quantum Materials Database"}, "ground_state": {"method": "r²SCAN", "program": "our DFT code", "energy_above_hull_meV_per_atom": 0, "magnetic_order": "none"}, "notes_on_the_results": {"notes": ["Charges from +1 to −1 were calculated, in a supercell of 54 atoms whose images lie 9.6 Å apart. There, at one mean-value k-point, away from Γ, VASP relaxed 14 defect structures with PBEsol, and then, with r²SCAN, the best at each charge that the defect held. A relaxation stops, often at its first step in the second functional, once it is predicted to gain under 4 meV more in the first or 8 meV in the second, and that gain is counted. One that runs out of steps may have up to 50 meV left. The size correction (after Kumagai and Oba) uses a static permittivity of 13.2 to 14.4 by axis. Of three sites it is on the one that is lowest at a charge of +1, by 0.07 and 0.27 eV in PBEsol. Its other charges were started only there, and on another site its levels may differ. Of the seven sites that Si has, only three were calculated.", "Aligned by the mean electrostatic potential, HSE06's valence-band top lies 0.29 eV below r²SCAN's, and its conduction-band bottom 0.09 eV above r²SCAN's, whose gap is 1.00 eV with the supercell's settings. Unless it is said below, a deep level stays put while those edges move, so its depth changes by that edge's shift.", "At a charge of 0 the electron has a wide orbital made of the band's own states, so that electron's energy is counted from the conduction-band bottom, and moves with it from r²SCAN to HSE06.", "At a charge of +1, it has 4 P at 2.32 to 2.39 Å, where Si had 4 P at 2.19 to 2.30 Å. At a charge of 0, with one unpaired electron and 57% of the atoms' spin on three P and one As, it has 4 P at 2.37 to 2.50 Å, where Si had 4 P at 2.19 to 2.30 Å.", "The following capture's numbers are only for information, and aren't settled, since a carrier has a wide orbital, which so small a cell confines. At a charge of 0 the defect can capture a hole from the valence-band top, which frees 1.13 eV. The atoms then move, by 1.7 amu^½ Å in mass-weighted distance, and give 0.20 eV to phonons, so the emission peaks at 0.93 eV. Of that relaxation, 0.04 eV is the correction for the cell's size, mostly for the ions' polarisation beyond it. The motion and its forces are only those within the cell. By the forces that set off that motion, the phonons' mean energy is 34 meV, and so the Huang–Rhys factor is 5.8. That makes the band 0.19 eV wide at half its height in the cold, and 0.26 eV at 300 K. The two states' parabolas cross 1.1 eV up, which is the classical barrier to capture without light. Any error in HSE06's gap passes into these energies.", "These further numbers aren't settled. A state at a charge of −1 isn't counted, since a carrier is too loosely held for this method to be trusted on its energy. If it is counted, then by r²SCAN's own states, at +1, 0 and −1, (0/−1) lies 0.04 eV below the conduction-band bottom. A carrier in a wide orbital is counted from its band edge there, and moves with it from r²SCAN to HSE06. The energy of so spread an electron depends on the cell. At its one k-point, the perfect crystal's lowest empty level lies 0.31 eV above the conduction-band bottom.", "The remaining notes are on the crystal's structure and ground state.", "At its size, the gap in r²SCAN is typically 20 to 40% too narrow, by our tests, and can be under half the real one."]}, "run_times": {"this_property": ["Our DFT code, r²SCAN single point (18 atoms, 36 k-points): 16 s on 4 vCPUs (AMD EPYC).", "Our DFT code, HSE06 single point with band energies (18 atoms, 45 k-points, bands at 5 k-points): 11 min on 32 vCPUs (AMD EPYC).", "Our DFT code, r²SCAN single point with band energies (18 atoms, 60 k-points, bands at 4 k-points): 9 s on 16 vCPUs (AMD EPYC).", "Our DFT code, r²SCAN DFPT Γ-point phonons, permittivity and Born charges with their ground state (18 atoms, 80 k-points, further k-points of its own for the field's response): 3.5 min on 16 vCPUs (AMD EPYC).", "pydefect, finite-size charge corrections, 15 runs: 2 to 3 s each on 4 vCPUs, summing to 35 s.", "Its runs, timed or not, include those on the perfect crystal, and any on an element, but not those behind its hull of competing phases."]}}